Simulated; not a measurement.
{"formula": "Ga7AlP8", "space_group": "F-43m", "property": "barrier to an ion's migration", "of": {"ion": "P", "charge": -3, "mechanism": "vacancy", "path": "the easiest"}, "method": {"name": "r²SCAN in a supercell, on paths from nudged elastic bands in the learned potential PET-OMat", "program": "The DFT code, with UPET 0.3.1 and ASE 3.30 for the paths", "known_error": "Ions with a charge of over 2, whose supercells err more, weren't tested against measurements, but plain r²SCAN missed 15 measured barriers of other vacancies by 0.12 eV on average."}, "notes": ["Within one search, any second potential only recalculates the energies, with no atom moved, and its figures aren't given here.", "The remaining notes are on the crystal's structure and ground state.", "The gap in r²SCAN is typically 20 to 30% too narrow, by our tests."], "caution": "Some of these results are doubtful; see the notes after them.", "structure": {"cell": {"a": 10.912}, "sites": [["Ga", "4a", 0, 0, 0], ["Ga", "24g", 0.0001, 0.25, 0.25], ["Al", "4b", 0.5, 0.5, 0.5], ["P", "16e", 0.375, 0.375, 0.375], ["P", "16e", 0.875, 0.875, 0.875]], "relaxed_in": "r²SCAN", "starting_structure": "an ordered model of a disordered alloy, made by putting other elements into a structure from the Materials Project or the Crystallography Open Database and relaxing it with the learned potential PET-OMat"}, "values": {"barrier_eV": null}, "ground_state": {"method": "r²SCAN", "program": "dft", "energy_above_hull_meV_per_atom": 2, "magnetic_order": "none"}, "notes_on_the_results": {"notes": ["No barrier is given, since with the charge of P as a simple ion, the vacancy's supercell has no gap left, so either that isn't its charge or the supercell is too small.", "The search ran in the learned potential PET-OMat, in a supercell of 64 atoms that repeats every 10.9 Å, with the crystal's lattice held. The vacancy is made by removing P³⁻, against a uniform background charge. A real vacancy may take a lower charge than that.", "As the potential relaxes it in this supercell, without DFT, the vacancy is lowest at P2. It is 0.13 eV higher at P1. In r²SCAN, P2 is the lowest, and P1 is 1.68 eV higher. As DFT relaxed P2, an atom moved 0.8 Å, so its energy may be another form's.", "Energies are counted from the vacancy's lowest form, and the potential's values, in the same supercell, are in brackets. Those come from structures that the potential relaxed and DFT didn't. The vacancy's hop calculated in r²SCAN is one from P2 to P1, of 3.86 Å along ⟨110⟩, with its saddle at 2.36 eV (2.62).", "The potential's own energies, on structures that it relaxed and DFT didn't, give 2.62 eV in this supercell. Taken as they stand, DFT's give a path in all three directions at 2.36 eV. That figure fails a check, so it may be far off, and doesn't count as a value."]}, "run_times": {"this_property": ["The learned potential PET-MAD, relaxations and nudged elastic bands for a vacancy's hops (63 atoms, at least 3 paths, minima and saddles relaxed again with 255 atoms): 6.7 min on 16 vCPUs (Intel Xeon).", "The learned potential PET-OMat, relaxations and nudged elastic bands for a vacancy's hops (63 atoms, at least 5 paths, minima and saddles relaxed again with 255 atoms): 7.4 min on 16 vCPUs (AMD EPYC).", "The learned potential PET-OMat, finite-difference Hessian to precondition DFT's steps, 3 runs (63 atoms): 25 to 27 s each on 4 vCPUs (Intel Xeon), summing to 78 s.", "r²SCAN single point, 26 runs (63 atoms, 1 k-point, charged cell): 12 to 23 s each on 4 vCPUs (AMD EPYC), summing to 8.5 min.", "Together these used 4.4 vCPU-hours."]}}